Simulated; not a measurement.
{"formula": "LiGdAuAl", "space_group": "F-43m", "property": "band gap", "method": {"name": "HSE06, without phonons or spin–orbit coupling, but for the values that name the coupling", "program": "dft", "known_error": "In our tests on 27 semiconductors to which it gave under 1 eV, HSE06 missed the measured gap by 0.2 eV on average."}, "notes": ["Whether the gap is direct is judged in the zone of the magnetic cell, which is 4 times as large as the crystal's primitive cell and folds its bands.", "That is with the moments along c, and is only an estimate, since a magnet's band edges may be other states in the two methods.", "The remaining notes are on the crystal's structure and ground state.", "r²SCAN can choose the wrong magnetic order, or give one to a crystal that really has none."], "structure": {"cell": {"a": 6.712}, "sites": [["Li", "4a", 0, 0, 0], ["Gd", "4c", 0.25, 0.25, 0.25], ["Au", "4b", 0.5, 0.5, 0.5], ["Al", "4d", 0.75, 0.75, 0.75]], "relaxed_in": "r²SCAN", "starting_structure": "a calculated one from the Alexandria database"}, "values": {"band_gap_eV": 0.43, "gap_type": "indirect", "least_direct_gap_eV": 0.74, "band_gap_with_spin_orbit_eV": 0.47}, "ground_state": {"method": "r²SCAN", "program": "dft", "energy_above_hull_meV_per_atom": 11, "band_gap_eV": 0.35, "band_gap_with_spin_orbit_eV": 0.38, "magnetic_order": "antiferromagnetic"}, "notes_on_the_results": {"notes": ["The gap with spin–orbit coupling is HSE06's, plus the 0.04 eV that the coupling adds to the gap in r²SCAN on this structure."]}, "run_times": {"this_property": ["HSE06 single point with band energies, 2 runs (16 atoms, 3×3×3 k-mesh, bands at 8 k-points, spin-polarised): 88 to 93 s each on 16 vCPUs (Intel Xeon).", "PBEsol+U single point, 2 runs (16 atoms, 16 k-points, spin-polarised): 14 to 15 s each on 4 vCPUs (Intel Xeon).", "PBEsol+U search for the lowest filling of the orbitals (16 atoms, 16 k-points, spin-polarised, light settings): 59 s on 4 vCPUs (Intel Xeon).", "Together these used 54 vCPU-minutes."]}}